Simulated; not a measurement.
{"formula": "LiCuMn2O6", "space_group": "Cm", "property": "Bader charges", "method": {"name": "r²SCAN+U (U = 3 eV on Cu and 1.7 eV on Mn), with Bader's analysis of the density", "program": "our DFT code", "known_error": "In our tests on over 100 crystals, our DFT code's and VASP's mean charges of an element differed by 0.01 e in the median, and by about 0.3 e at most, in perchlorates, where our DFT code's match a calculation with all the electrons."}, "notes": ["Sites are numbered by element in the order of the structure's list, and are given only where an element's atoms differ by 0.05 e or more.", "A Bader charge is not an oxidation state: in a salt it's usually smaller, and in an alloy it also counts how the atoms share the space.", "Our own script averages the atoms' charges, and gives any maximum of the density on a bond between two like atoms of a non-metal or metalloid to those atoms.", "The remaining notes are on the crystal's structure and ground state.", "In our tests on oxides, the gap in r²SCAN with a U missed measured ones by 0.5 eV on average, and was about as often too wide as too narrow.", "r²SCAN+U can choose the wrong magnetic order, or give one to a crystal that really has none."], "structure": {"cell": {"a": 15.979, "b": 2.779, "c": 5.671, "beta": 106.85}, "sites": [["Li", "2a", 0, 0, 0], ["Cu", "2a", 0.2949, 0, 0.4508], ["Mn", "2a", 0.6192, 0, 0.4118], ["Mn", "2a", 0.9746, 0, 0.5123], ["O", "2a", 0.0979, 0, 0.6204], ["O", "2a", 0.1228, 0, 0.2028], ["O", "2a", 0.4654, 0, 0.7237], ["O", "2a", 0.4909, 0, 0.2929], ["O", "2a", 0.7408, 0, 0.563], ["O", "2a", 0.8516, 0, 0.348]], "relaxed_in": "r²SCAN+U (U = 3 eV on Cu and 1.7 eV on Mn)", "starting_structure": "a calculated one from the Alexandria database"}, "values": {"mean_charges_e": {"Li": 0.91, "Cu": 1.31, "Mn": 1.99, "O": -1.03}, "charges_of_unlike_sites_e": {"O1": -1.01, "O2": -1.06, "O3": -1.16, "O4": -1.14, "O5": -0.9, "O6": -0.92}, "mean_basin_volumes_Å3": {"Li": 3.3, "Cu": 10.4, "Mn": 6.6, "O": 13.8}}, "ground_state": {"method": "r²SCAN+U", "program": "our DFT code", "energy_above_hull_meV_per_atom": 108, "magnetic_order": "antiferromagnetic"}, "notes_on_the_results": {"notes": ["The basins leave out 9% of the cell, where the density is under 0.001 electrons per bohr³."]}, "run_times": {"this_property": ["Our DFT code, r²SCAN+U single point with Bader charges (20 atoms, 192 k-points, spin-polarised): 3.6 min on 16 vCPUs (Intel Xeon)."]}}